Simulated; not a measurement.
{"formula": "Mg3Rh2Ag", "space_group": "P4/mmm", "property": "electric field gradients and quadrupole couplings", "method": {"name": "r²SCAN", "program": "dft", "known_error": "In our tests on 74 crystals, 83 quadrupole couplings of various elements lay typically 10% from the measured ones, and within 25% four times in five, though small ones can be far off."}, "notes": ["The gradients are for atoms at rest. Vzz is the tensor's principal value of largest size. A coupling is the size of eQVzz/h, for the isotope's tabulated quadrupole moment Q (Stone, IAEA, INDC(NDS)-0833, 2021). A site's number counts its element's sites in the structure's order."], "caution": "Some of these results are doubtful; see the notes after them.", "values": {"sites": {"Mg1": {"Vzz_1e21_V_per_m2": -0.09, "asymmetry": 0.0, "Vzz_axis": "along c (towards a neighbouring Mg)", "isotope": "25Mg", "quadrupole_coupling_size_MHz": 0.417, "highest_NQR_line_MHz": 0.125}, "Mg2": {"Vzz_1e21_V_per_m2": 0.69, "asymmetry": 0.0, "Vzz_axis": "along c (towards a neighbouring Mg)", "isotope": "25Mg", "quadrupole_coupling_size_MHz": 3.33, "highest_NQR_line_MHz": 0.998}, "Rh": {"Vzz_1e21_V_per_m2": 1.64, "asymmetry": 0.0}, "Ag": {"Vzz_1e21_V_per_m2": -7.51, "asymmetry": 0.0}}}, "structure": {"cell": {"a": 3.179, "c": 9.331}, "sites": [["Mg", "1a", 0, 0, 0], ["Mg", "2g", 0, 0, 0.3124], ["Rh", "2h", 0.5, 0.5, 0.1639], ["Ag", "1d", 0.5, 0.5, 0.5]], "relaxed_in": "r²SCAN", "starting_structure": "a calculated one from the Open Quantum Materials Database"}, "ground_state": {"method": "r²SCAN", "program": "dft", "energy_above_hull_meV_per_atom": 15, "magnetic_order": "none"}, "notes_on_the_results": {"notes": ["At Mg1, a coarser mesh of k-points changes the gradient by 7%.", "At Rh and Ag, a coarser mesh of k-points may change the gradient by up to a quarter, or by 0.04 × 10²¹ V/m² where it is small.", "The remaining notes are on the crystal's structure and ground state.", "The crystal lies 15 meV per atom above another structure of this formula, one from Alexandria in space group Cmmm."]}, "run_times": {"this_property": ["r²SCAN single point with electric field gradients (6 atoms, 3,888 k-points): 10 s on 16 vCPUs (AMD EPYC).", "r²SCAN single point with electric field gradients (6 atoms, 1,960 k-points): 18 s on 4 vCPUs (AMD EPYC).", "Together these used 3.9 vCPU-minutes."]}}